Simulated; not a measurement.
{"formula": "BaFeBP2O9", "space_group": "P-1", "property": "refractive index and optical absorption", "method": {"name": "r²SCAN+U by independent particles, moved to HSE06's gap, without excitons, local fields, phonons or spin–orbit coupling", "program": "dft", "known_error": "We have no test on magnets, and in our tests on 54 other crystals with direct gaps over 1.2 eV, it missed the refractive index measured below the gap by 3% on average."}, "notes": ["In a magnet one shift for all transitions is crude, and those within an ion's own shell, which colour many such crystals, are missing.", "The onsets share the error of HSE06's gap. In our tests on 44 magnetic insulators of 3d metals, HSE06 missed the measured gap, mostly an edge of absorption, by 0.7 eV on average, and was usually too wide.", "The remaining notes are on the crystal's structure and ground state.", "In our tests on oxides, the gap in r²SCAN with a U missed measured ones by 0.5 eV on average, and was about as often too wide as too narrow.", "r²SCAN+U can choose the wrong magnetic order, or give one to a crystal that really has none."], "values": {"refractive_index_at_long_wavelengths": 1.73, "electronic_permittivity": 2.98, "refractive_index_at_589_nm": 1.76, "refractive_index_at_589_nm_by_polarisation": {"at 13° from c": 1.71, "at 25° from a": 1.73, "at 15° from b": 1.83}, "birefringence_at_long_wavelengths": 0.094, "birefringence_at_589_nm": 0.118, "abbe_number": 33, "onset_of_direct_absorption_at_1_per_μm_eV": 4.15, "onset_above_band_gap_eV": 0.11, "onset_of_direct_absorption_at_10_per_μm_eV": 4.3, "direct_absorption_at_589_nm_per_μm": 0, "efficiency_of_an_ideal_solar_cell_0.5_μm_thick_by_direct_absorption_percent": 0.0}, "structure": {"cell": {"a": 5.289, "b": 8.037, "c": 8.21, "alpha": 88.62, "beta": 87.95, "gamma": 79.77}, "sites": [["Ba", "2i", 0.2278, 0.1338, 0.3089], ["Fe", "2i", 0.2223, 0.2104, 0.8062], ["B", "2i", 0.3741, 0.5436, 0.7386], ["P", "2i", 0.2771, 0.8132, 0.9444], ["P", "2i", 0.2992, 0.705, 0.4261], ["O", "2i", 0.0051, 0.7847, 0.9908], ["O", "2i", 0.0489, 0.8115, 0.3669], ["O", "2i", 0.2127, 0.4369, 0.7937], ["O", "2i", 0.2375, 0.6637, 0.6074], ["O", "2i", 0.254, 0.9501, 0.8071], ["O", "2i", 0.3715, 0.5369, 0.3348], ["O", "2i", 0.4221, 0.8576, 0.0887], ["O", "2i", 0.4462, 0.6545, 0.865], ["O", "2i", 0.4853, 0.1896, 0.5855]], "relaxed_in": "r²SCAN+U (U = 2.5 eV on Fe)", "starting_structure": "a calculated one from the Alexandria database"}, "ground_state": {"method": "r²SCAN+U", "program": "dft", "energy_above_hull_meV_per_atom": 23, "magnetic_order": "antiferromagnetic"}, "notes_on_the_results": {"notes": ["Every transition is moved up by 1.17 eV, which makes the least direct gap 4.05 eV, as in HSE06. That is also its band gap, to within 0.02 eV.", "The transition across r²SCAN+U's least direct gap is forbidden or nearly so: its Kane energy 2|p|²/m is under 0.01 eV. No transition at that point up to 3.0 eV higher has a mean Kane energy of 1 eV.", "Some polarisation reaches 1 per μm at 4.13 eV, and at 4.67 eV all of them do, a spread of 0.53 eV. The first polarisation lies at 22° from b and the last at 6° from c, 85° apart.", "Up to 11 eV, the mean ε₂, smoothed, has peaks of 1.7 at 4.4 eV, 1.4 at 4.9 eV and 0.98 at 6.0 eV."]}, "run_times": {"this_property": ["HSE06 single point with band energies (56 atoms, 12 k-points, bands at 8 k-points, spin-polarised): 2.3 min on 32 vCPUs (AMD EPYC).", "r²SCAN+U single point with independent-particle optics, 2 runs (56 atoms, 64 k-points, spin-polarised): 4.6 min (1 k-point for the optics, 124 empty bands) and 2.3 h (193 empty bands) on 16 vCPUs.", "Together these used 39 vCPU-hours."]}}